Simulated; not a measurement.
{"formula": "MgSiN2", "space_group": "Pna2_1", "property": "core-level shift in X-ray photoemission", "of": {"line": "N 1s", "reference": "TiN, in space group 225"}, "method": {"name": "r²SCAN without spin–orbit coupling, with a core electron taken out of one atom in a supercell of 64 atoms, and the valence electrons relaxed (ΔSCF). Our own script subtracts the reference crystal's result", "program": "VASP 6.6.1, with our DFT code and pydefect 0.10.1 for a charged supercell's images", "known_error": "In our tests on 31 lines of mostly covalent crystals with a gap and no oxygen or halogen, it missed the measured shifts by 0.3 eV on average, usually too high, and by about 0.9 in diamond, AlN and ZnS, while in ionic oxides most shifts were about 1 eV too high."}, "notes": ["The hole leaves the supercell charged. The screening part includes a correction of +0.58 eV for its periodic images, with the electrons' permittivity of 4.0 to 4.1 that our DFT code gives in r²SCAN.", "Counted from the valence band's top, as the known error's measurements of such crystals are too, a shift tells as much of that top as of the atom's charge. Counted from the Fermi level, as most spectra are, the line would lie higher by up to that top's real distance from the conduction band. The top is r²SCAN's, whose error differs between kinds of state, so a small shift between two crystals with unlike tops may be the functional's.", "The sites of N are numbered as the structure lists them, and a value without a site is the mean over its atoms.", "A positive shift is a higher binding energy than the reference's. The initial-state part is from the level's depth in the ground state, and the screening part is positive where the hole is screened less well than in the reference. Satellites, vibrations and surfaces are left out.", "The level's depth is from the crystal's own cell, and the screening part from two runs of the supercell with the same settings, with the hole and without. There the hole's atom is a species of its own, and the others may have softer PAW files.", "The reference was calculated at its measured structure.", "The remaining notes are on the crystal's structure and ground state.", "The gap in r²SCAN is typically 20 to 30% too narrow, by our tests."], "caution": "The crystal's structure or ground state is in some doubt; see the notes after the results.", "values": {"binding_energy_from_the_valence_band_top_eV": 395.22, "binding_energy_shift_eV": -1.95, "initial_state_part_eV": -3.61, "screening_part_eV": 1.66, "binding_energy_from_the_valence_band_top_by_site_eV": {"N1": 395.15, "N2": 395.3}, "binding_energy_shift_by_site_eV": {"N1": -2.02, "N2": -1.88}, "initial_state_part_by_site_eV": {"N1": -3.73, "N2": -3.49}, "screening_part_by_site_eV": {"N1": 1.71, "N2": 1.61}, "counted_from": "the valence band's top", "reference_counted_from": "the Fermi level"}, "structure": {"cell": {"a": 5.272, "b": 6.453, "c": 4.985}, "sites": [["Mg", "4a", 0.0846, 0.1228, 0], ["Si", "4a", 0.0701, 0.6254, 0.0124], ["N", "4a", 0.0484, 0.5953, 0.3594], ["N", "4a", 0.1094, 0.1557, 0.4229]], "relaxed_in": "r²SCAN", "starting_structure": "a calculated one from the Materials Project"}, "ground_state": {"method": "r²SCAN", "program": "our DFT code", "energy_above_hull_meV_per_atom": 0, "magnetic_order": "none"}, "notes_on_the_results": {"notes": ["The remaining notes are on the crystal's structure and ground state.", "Learned potentials relaxed some other structures of this formula and put them higher, and DFT didn't calculate them, so one may still be lower."]}, "run_times": {"this_property": ["Our DFT code, r²SCAN DFPT permittivity and Born charges with their ground state (16 atoms, 72 k-points, further k-points of its own for the field's response): 10 s on 16 vCPUs (AMD EPYC).", "pydefect, image-charge correction: 1 s on 4 vCPUs (AMD EPYC).", "Its runs, timed or not, include those on its reference."]}}